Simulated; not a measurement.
{"formula": "Cs2MnPo2", "space_group": "Ibam", "property": "magnetic ordering temperature, exchange couplings and magnons", "method": {"name": "r²SCAN linear response, with a classical Monte Carlo", "program": "The DFT code and UppASD 6.0.2"}, "notes": ["The spins are turned slightly, with all the electrons free to relax, and the energy is mapped on E = −Σ J e·e over pairs of unit vectors, so a positive J favours parallel spins.", "The magnons are from linear spin-wave theory without anisotropy.", "The Curie–Weiss temperature is much rougher than an ordering temperature, and can have the wrong sign where couplings compete.", "A coupling's neighbours are the number of such pairs that an atom of its first site has, on average.", "With the same couplings, quantum spins S would have mean-field and Curie–Weiss temperatures (S + 1)/S times as large as these classical ones.", "The values leave out spin–orbit coupling.", "The remaining notes are on the crystal's structure and ground state.", "Nearly all the compounds of Po from which the hull is built are copies of like elements' compounds, so a missing competing phase is likelier than usual.", "Without spin–orbit coupling, the gap in r²SCAN+rVV10 of a compound of Pb, Bi or Po can be far wider than the real one, as it is in PbTe and Bi₂Te₃.", "With spin–orbit coupling a gap in r²SCAN+rVV10 is usually too narrow, so it needn't be nearer the real one than the gap without.", "r²SCAN+rVV10 can choose the wrong magnetic order, or give one to a crystal that really has none."], "caution": "Some of these results are doubtful; see the notes after them.", "values": {"neel_temperature_K": null, "mean_field_temperature_K": 293, "curie_weiss_temperature_K": -312, "model_keeps_the_order": true, "magnon_bandwidth_meV": 30, "fastest_magnon_speed_km_per_s": 17, "slowest_magnon_speed_km_per_s": 0.36, "mean_spins_with_what_they_induce_μB": {"Mn": 4.91}, "chief_couplings": [{"pair": "Mn–Mn", "distance_Å": 3.64, "neighbours": 2, "spins": "opposed", "J_meV": -39.0}, {"pair": "Mn–Mn", "distance_Å": 7.28, "neighbours": 2, "spins": "parallel", "J_meV": -1.2}, {"pair": "Mn–Mn", "distance_Å": 8.75, "neighbours": 4, "spins": "opposed", "J_meV": -0.03}]}, "structure": {"cell": {"a": 8.06, "b": 15.543, "c": 7.279}, "sites": [["Cs", "8j", 0.1717, 0.3557, 0], ["Mn", "4a", 0, 0, 0.25], ["Po", "8j", 0.1848, 0.1025, 0]], "relaxed_in": "r²SCAN+rVV10", "starting_structure": "a guess, made by putting other elements into another crystal's structure, with its cell estimated from like compounds, by learned potentials and a fit to DFT's volumes"}, "ground_state": {"method": "r²SCAN+rVV10", "program": "dft", "energy_above_hull_meV_per_atom": 0, "magnetic_order": "antiferromagnetic"}, "notes_on_the_results": {"notes": ["In this calculation it is an insulator.", "All of one atom's couplings add up to: Mn +75.8 meV. In such a sum each counts as positive where it favours this order. The model fades them out between 7 and 14 Å, and each sum is of the faded ones, though the chief couplings are given whole. In the model, parallel spins lie 78 meV per spin above this order, with the structure held.", "In the model this order is stable against every small turn, so no spiral, canting or other order lies lower.", "In a classical Monte Carlo (UppASD) it orders at 13 K, against 293 K in mean field. Its couplings of over a twentieth of the strongest join the spins only into chains. The Monte Carlo's figure then rests on what little holds the order together, and on the shape of the sample that was simulated, so it isn't given as a value. Whether and where the real crystal orders would also depend on quantum fluctuations and on the anisotropy, which is left out.", "The response is on a k-mesh of 48 points, with a smearing of 0.05 eV.", "For Cr, Mn, Fe and Ni, r²SCAN's couplings are usually too strong (judging by Alaei et al., arXiv:2504.15764). Classical spins order too low, which partly hides that in the temperature."]}, "run_times": {"this_property": ["r²SCAN single point (10 atoms, 32 k-points, spin-polarised, light settings): 46 s on 4 vCPUs (Intel Xeon).", "r²SCAN single point with exchange couplings (10 atoms, 48 k-points, spin-polarised): 1.8 min on 16 vCPUs (Intel Xeon).", "UppASD, classical Heisenberg Monte Carlo temperature scan with the model's ground state and spin waves (2 spins and 48 couplings per cell, supercells of some thousands of spins): 3.2 min on 2 vCPUs (AMD EPYC).", "Together these used 39 vCPU-minutes."]}}